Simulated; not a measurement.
{"material": "amorphous SiO₂/largely crystalline HfO₂ with an oxide layer of 75% Mo and 25% P", "family": "dipole layers between amorphous silica and largely crystalline hafnia", "design": {"dopant": "Mo", "codopant": "P", "share": 25}, "added_cations_1e14_per_cm2": {"Mo": 5.44, "P": 1.81}, "method": "Learned potentials made this structure. NEP89 quenched the two films, and PET-MAD relaxed them, and then, with every mass set to 25 u, melted the middle of the stack at 5000 K, held it at 3200 K for 4.5 ps, cooled it to 1400 K in 9 ps and then to 100 K, and relaxed it. r²SCAN at 500 eV (PAW, Γ point, dipole correction) then relaxed it for up to 12 steps, towards 0.12 eV/Å. Atoms tagged 0 stayed where the potentials put them, and those tagged 2 moved as one body. The undoped stacks' and crystalline oxides' values were calculated beforehand in the DFT code, with the same PAW files. A threshold shift is the vacuum step of a blank, which is the same stack with a layer of HfO₂, less this stack's. In trials with P alone, no chain of bonds joined the silica to the hafnia in 3 of 16 cells. The shift of such a cell is that of two separate faces with the oxide between them, and not of a bonded gate stack.", "check_against_measurements": "This method missed its check: for six elements, differences between mean shifts were 0.32 V off, where 0.25 was allowed and predicting no change gives 0.44. That supports a large change's direction, and not its size. The other quantities are unchecked. No measured shift was compared for Mo. No measured shift was compared for P.", "limits": "There is no silicon channel, gate metal or fixed charge, and the layer was put at the interface by hand. The potentials have no explicit long-range electrostatics. PET-MAD's energies favour large dipoles more than r²SCAN's do, so it probably exaggerates differences between layers. The slab's free faces can set its gap. The melt's height is fixed by an assumed volume for each oxide, which the added thickness mostly repeats.", "note": "This is one small glass. Its step scatters from glass to glass by 0.6 to 1.2 V, depending on the layer, so only the mean of many is a prediction. A state's shares are as the DFT code divides it among the atoms, and another division would give other shares.", "zero_of_the_shifts": "The blank only adds HfO₂ to HfO₂, which should shift nothing, yet its vacuum step lies 0.26 ± 0.05 V from that of the stack with no layer, for an unknown cause. So the zero of these shifts is unsure by about that much, and those from the blank were mostly more negative than the measured ones. This layer's mean shift is negative from the blank and positive from the stack with no layer, so the calculation doesn't show which way it moves a threshold.", "r2SCAN": {"vacuum_step_hafnia_less_silica_eV": -1.19, "slab_gap_eV": 1.643, "highest_filled_state_shares": {"O": 0.94, "Si": 0.0, "Hf": 0.06, "Mo": 0.0, "P": 0.0}, "lowest_empty_state_shares": {"O": 0.38, "Si": 0.01, "Hf": 0.02, "Mo": 0.58, "P": 0.0}, "threshold_shift_V": -0.36, "largest_force_left_eV_per_angstrom": 0.123, "dopants": {"Mo": {"effective_coordination_number": 4.0, "oxygen_bond_angstrom": 1.805, "share_of_its_oxygens_on_Si": 0.08, "share_of_its_oxygens_on_Hf": 0.42}, "P": {"effective_coordination_number": 3.95, "oxygen_bond_angstrom": 1.542, "share_of_its_oxygens_on_Si": 0.0, "share_of_its_oxygens_on_Hf": 0.88}}, "Si_O_Si_bridges": 47, "oxygens_on_one_Si": 2, "O_O_bonds": 0}, "structure_from_the_learned_potentials": {"cell_angstrom": [10.5, 10.5, 31.0], "elements": "O O Si O O O O O O O Si O O O Si Si O O Si Si O O Si Si O O Si O Si Si O Si Si Si Si Si O Si Si O Si O Si O O O O O Si O O O O O O Si O O O O O O O Si O O Si O O O O O Hf O O Hf O O O O O Hf Hf Hf O Hf O O O O Hf O O O Hf O O Hf Hf O O O O O O O Hf O O O Hf Hf Hf O O O O O O O O Hf O O O Hf Hf Hf O Hf O Hf O O Hf O O O O Hf Hf Hf O O O O Mo O O O O O Mo O O O O O O O O Mo O O O Mo P Mo O O O Mo P O O", "tags": "0101110100101101000010010111110001110000000001010000111101111101111110002112122122111122222122111122112112122111211221212211211212222112112212211111111111111111111111111111111", "positions_angstrom": [[8.918, 8.432, 8.522], [3.129, 0.063, 12.373], [9.775, 1.052, 7.288], [7.987, 10.322, 10.258], [9.545, 8.445, 11.3], [5.572, 0.627, 11.213], [4.837, 8.443, 8.12], [9.966, 6.548, 13.108], [6.283, 1.078, 8.736], [0.777, 1.049, 6.701], [6.326, 8.059, 12.088], [5.702, 6.305, 5.691], [0.922, 10.454, 10.874], [4.835, 6.588, 10.093], [7.134, 6.383, 6.564], [1.524, 10.34, 12.383], [3.78, 4.45, 5.436], [2.109, 9.531, 5.576], [1.842, 8.138, 6.417], [5.511, 2.351, 8.09], [7.035, 8.984, 13.238], [2.535, 3.349, 7.39], [4.111, 5.93, 6.087], [7.895, 3.943, 10.535], [6.579, 3.515, 7.867], [1.07, 8.868, 12.904], [0.52, 1.281, 10.049], [3.951, 5.006, 11.923], [10.107, 8.136, 12.816], [8.464, 8.777, 10.1], [4.159, 5.885, 7.711], [8.142, 3.76, 7.589], [2.794, 3.078, 8.959], [0.722, 2.552, 12.583], [2.484, 4.502, 11.459], [10.197, 5.114, 12.394], [8.94, 2.442, 6.988], [2.239, 0.499, 6.274], [9.228, 8.556, 6.931], [8.087, 7.658, 6.162], [5.133, 6.892, 8.554], [8.111, 5.044, 6.564], [3.501, 2.99, 6.125], [4.367, 2.756, 9.159], [4.866, 2.257, 6.616], [10.464, 2.343, 11.139], [2.849, 6.98, 5.768], [6.411, 4.596, 10.708], [3.508, 9.333, 8.449], [3.264, 0.193, 7.555], [6.653, 6.576, 8.106], [2.259, 8.384, 7.986], [7.142, 7.992, 10.661], [1.157, 5.404, 11.713], [2.222, 3.097, 12.236], [4.309, 10.109, 11.366], [0.204, 7.961, 6.474], [2.472, 4.362, 9.849], [7.569, 2.355, 10.752], [6.048, 6.512, 12.466], [4.875, 8.72, 11.918], [0.896, 1.084, 13.265], [8.663, 4.085, 9.1], [6.864, 0.98, 10.268], [3.572, 9.817, 9.96], [8.886, 4.777, 11.509], [5.32, 5.62, 11.308], [1.873, 1.847, 9.399], [6.716, 0.499, 15.222], [9.102, 10.183, 6.679], [2.8, 1.732, 5.343], [9.939, 0.973, 8.908], [10.253, 7.934, 25.23], [5.31, 5.043, 21.707], [1.42, 10.369, 22.02], [6.753, 2.686, 25.233], [9.399, 1.928, 18.78], [1.506, 3.98, 25.604], [3.253, 1.211, 23.843], [10.252, 7.508, 19.799], [10.251, 9.186, 23.647], [3.253, 2.685, 25.231], [6.755, 8.608, 21.616], [10.346, 8.994, 21.534], [8.604, 7.703, 21.728], [6.25, 1.328, 17.0], [8.503, 1.541, 25.657], [3.253, 6.462, 23.845], [6.754, 6.461, 23.844], [8.501, 9.23, 25.605], [8.503, 5.349, 24.132], [3.15, 5.626, 20.326], [10.254, 6.464, 23.841], [1.502, 1.539, 25.655], [2.965, 9.101, 21.501], [4.866, 7.546, 18.176], [10.433, 4.057, 17.043], [10.418, 3.648, 21.55], [3.253, 7.935, 25.232], [5.002, 1.539, 25.656], [2.18, 8.858, 19.524], [9.955, 4.638, 19.862], [10.252, 1.212, 23.844], [3.821, 0.477, 20.334], [1.546, 6.392, 18.145], [5.004, 6.789, 25.657], [6.563, 8.889, 18.213], [6.752, 9.185, 23.648], [10.252, 3.936, 23.65], [7.328, 4.453, 19.741], [8.761, 3.774, 18.264], [8.291, 0.781, 20.212], [6.754, 7.934, 25.232], [1.374, 4.999, 22.11], [7.428, 2.928, 17.15], [4.999, 3.98, 25.605], [8.499, 3.981, 25.607], [4.648, 2.555, 17.304], [6.753, 1.212, 23.845], [4.793, 7.938, 21.244], [8.505, 6.789, 25.657], [5.003, 0.099, 24.132], [8.399, 5.038, 22.012], [1.517, 2.676, 21.128], [3.253, 3.935, 23.647], [3.03, 3.94, 21.41], [6.817, 3.596, 21.506], [1.502, 0.1, 24.129], [5.369, 10.481, 22.05], [5.003, 5.35, 24.132], [5.002, 9.229, 25.605], [8.501, 0.1, 24.132], [6.752, 3.934, 23.649], [5.285, 10.159, 17.59], [4.929, 6.186, 19.966], [1.501, 9.23, 25.603], [8.594, 2.465, 21.382], [4.722, 2.43, 21.902], [3.253, 9.184, 23.648], [10.253, 2.685, 25.233], [8.631, 6.175, 20.319], [1.502, 5.35, 24.132], [1.502, 6.789, 25.657], [8.648, 5.96, 17.888], [7.774, 8.282, 16.633], [9.271, 0.27, 15.908], [9.874, 0.278, 17.617], [1.497, 7.88, 21.796], [7.747, 0.256, 18.03], [10.375, 3.747, 13.296], [4.715, 8.282, 15.363], [2.372, 8.672, 16.944], [1.405, 4.902, 16.464], [9.36, 8.718, 14.182], [1.723, 4.174, 15.006], [6.901, 9.71, 20.028], [0.12, 6.46, 15.959], [2.622, 3.959, 17.572], [6.903, 7.195, 19.841], [4.874, 4.908, 18.262], [3.048, 6.142, 16.053], [3.778, 7.665, 16.622], [8.514, 10.274, 21.992], [8.543, 0.765, 13.209], [7.986, 5.857, 15.213], [1.021, 7.985, 18.542], [4.028, 3.636, 18.196], [8.845, 6.798, 16.292], [10.306, 8.866, 17.441], [3.793, 3.122, 19.599], [6.264, 1.678, 20.317], [8.054, 10.139, 14.325], [4.955, 1.144, 21.056], [0.877, 0.98, 17.412], [9.898, 10.125, 19.698]]}, "structure_after_r2SCAN": {"cell_angstrom": [10.5, 10.5, 31.0], "elements": "O O Si O O O O O O O Si O O O Si Si O O Si Si O O Si Si O O Si O Si Si O Si Si Si Si Si O Si Si O Si O Si O O O O O Si O O O O O O Si O O O O O O O Si O O Si O O O O O Hf O O Hf O O O O O Hf Hf Hf O Hf O O O O Hf O O O Hf O O Hf Hf O O O O O O O Hf O O O Hf Hf Hf O O O O O O O O Hf O O O Hf Hf Hf O Hf O Hf O O Hf O O O O Hf Hf Hf O O O O Mo O O O O O Mo O O O O O O O O Mo O O O Mo P Mo O O O Mo P O O", "tags": "0101110100101101000010010111110001110000000001010000111101111101111110002112122122111122222122111122112112122111211221212211211212222112112212211111111111111111111111111111111", "positions_angstrom": [[8.918, 8.432, 8.522], [3.147, 0.037, 12.378], [9.775, 1.052, 7.288], [7.966, 10.297, 10.238], [9.553, 8.451, 11.286], [5.576, 0.621, 11.218], [4.837, 8.443, 8.12], [10.001, 6.525, 13.037], [6.283, 1.078, 8.736], [0.777, 1.049, 6.701], [6.334, 8.021, 12.055], [5.702, 6.305, 5.691], [0.942, 10.443, 10.863], [4.834, 6.573, 10.09], [7.134, 6.383, 6.564], [1.543, 10.321, 12.371], [3.78, 4.45, 5.436], [2.109, 9.531, 5.576], [1.842, 8.138, 6.417], [5.511, 2.351, 8.09], [7.064, 8.936, 13.192], [2.535, 3.349, 7.39], [4.111, 5.93, 6.087], [7.888, 3.923, 10.529], [6.579, 3.515, 7.867], [1.091, 8.845, 12.88], [0.534, 1.269, 10.039], [3.953, 4.975, 11.919], [10.138, 8.11, 12.777], [8.463, 8.763, 10.089], [4.159, 5.885, 7.711], [8.142, 3.76, 7.589], [2.794, 3.078, 8.959], [0.729, 2.518, 12.57], [2.488, 4.469, 11.457], [10.2, 5.064, 12.378], [8.94, 2.442, 6.988], [2.239, 0.499, 6.274], [9.228, 8.556, 6.931], [8.087, 7.658, 6.162], [5.133, 6.892, 8.554], [8.111, 5.044, 6.564], [3.501, 2.99, 6.125], [4.367, 2.756, 9.159], [4.866, 2.257, 6.616], [10.472, 2.327, 11.127], [2.849, 6.98, 5.768], [6.404, 4.571, 10.69], [3.508, 9.333, 8.449], [3.264, 0.193, 7.555], [6.653, 6.576, 8.106], [2.259, 8.384, 7.986], [7.163, 7.944, 10.64], [1.142, 5.342, 11.675], [2.232, 3.057, 12.222], [4.321, 10.094, 11.36], [0.204, 7.961, 6.474], [2.48, 4.36, 9.846], [7.573, 2.336, 10.748], [6.043, 6.482, 12.451], [4.895, 8.697, 11.875], [0.914, 1.058, 13.256], [8.663, 4.085, 9.1], [6.861, 0.967, 10.264], [3.575, 9.82, 9.956], [8.869, 4.732, 11.527], [5.315, 5.592, 11.295], [1.883, 1.84, 9.393], [6.781, 0.77, 14.83], [9.102, 10.183, 6.679], [2.8, 1.732, 5.343], [9.939, 0.973, 8.908], [10.299, 8.211, 24.807], [5.383, 5.345, 21.26], [1.465, 10.658, 21.586], [6.798, 2.963, 24.81], [9.465, 2.241, 18.38], [1.551, 4.256, 25.182], [3.298, 1.488, 23.42], [10.373, 7.782, 19.404], [10.297, 9.462, 23.224], [3.298, 2.962, 24.808], [6.836, 8.898, 21.206], [10.418, 9.277, 21.119], [8.679, 7.995, 21.297], [6.326, 1.651, 16.596], [8.549, 1.817, 25.234], [3.298, 6.739, 23.422], [6.8, 6.738, 23.422], [8.547, 9.506, 25.182], [8.549, 5.626, 23.709], [3.207, 5.924, 19.927], [10.299, 6.74, 23.418], [1.547, 1.815, 25.232], [3.025, 9.401, 21.09], [4.892, 7.901, 17.768], [10.524, 4.388, 16.586], [10.468, 3.936, 21.128], [3.299, 8.212, 24.809], [5.048, 1.816, 25.233], [2.208, 9.139, 19.128], [10.023, 4.931, 19.438], [10.298, 1.489, 23.421], [3.872, 0.774, 19.901], [1.728, 6.664, 17.787], [5.049, 7.066, 25.234], [6.573, 9.208, 17.836], [6.798, 9.461, 23.225], [10.298, 4.213, 23.227], [7.422, 4.74, 19.293], [8.86, 4.089, 17.818], [8.318, 1.099, 19.819], [6.8, 8.211, 24.809], [1.419, 5.275, 21.678], [7.544, 3.222, 16.698], [5.044, 4.256, 25.182], [8.545, 4.258, 25.184], [4.754, 2.887, 16.893], [6.799, 1.489, 23.422], [4.847, 8.255, 20.823], [8.551, 7.065, 25.234], [5.048, 0.375, 23.709], [8.446, 5.336, 21.577], [1.555, 2.953, 20.698], [3.298, 4.212, 23.224], [3.061, 4.22, 20.98], [6.889, 3.918, 21.071], [1.547, 0.376, 23.706], [5.417, 10.791, 21.624], [5.048, 5.626, 23.71], [5.048, 9.506, 25.182], [8.547, 0.377, 23.709], [6.798, 4.211, 23.226], [5.328, 10.499, 17.198], [4.963, 6.513, 19.563], [1.546, 9.506, 25.18], [8.637, 2.754, 20.994], [4.747, 2.728, 21.466], [3.299, 9.46, 23.225], [10.299, 2.962, 24.81], [8.707, 6.481, 19.874], [1.548, 5.626, 23.71], [1.547, 7.066, 25.234], [8.757, 6.373, 17.519], [7.715, 8.625, 16.216], [9.303, 0.452, 15.564], [9.919, 0.556, 17.286], [1.564, 8.172, 21.39], [7.791, 0.586, 17.651], [10.368, 3.695, 13.291], [4.701, 8.777, 14.947], [2.317, 9.016, 16.543], [1.476, 5.307, 16.073], [9.381, 8.657, 14.166], [1.766, 4.812, 14.512], [6.945, 10.02, 19.632], [0.274, 6.858, 15.711], [2.744, 4.292, 17.029], [6.954, 7.496, 19.436], [4.945, 5.225, 17.865], [3.199, 6.56, 15.665], [3.812, 8.108, 16.215], [8.544, 10.554, 21.568], [8.676, 0.589, 12.888], [8.144, 6.152, 14.922], [1.105, 8.253, 18.104], [4.096, 3.962, 17.76], [8.95, 7.227, 15.908], [10.265, 9.121, 17.104], [3.78, 3.428, 19.136], [6.298, 1.986, 19.878], [8.074, 10.195, 14.155], [4.996, 1.446, 20.63], [0.932, 1.2, 17.01], [9.924, 10.423, 19.284]]}, "run_times": ["melt and quench of 2 cells with the learned potential PET-MAD, 64 runs (175 atoms): 2,249 to 5,786 s each on 4 vCPUs (AMD EPYC, Intel Xeon).", "r²SCAN relaxation, 127 runs (175 atoms): 171 to 1,363 s each on 16 vCPUs (AMD EPYC, Intel Xeon).", "HSE06 single point, 3 runs (175 atoms): 626 to 751 s each on 16 vCPUs (AMD EPYC).", "r²SCAN relaxation (175 atoms): 1,046 s on 16 vCPUs (Intel Xeon)."]}